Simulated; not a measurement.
{"formula": "CuC10N2H8Br4", "space_group": "P-1", "property": "band gap", "method": {"name": "HSE06, without phonons or spin–orbit coupling", "program": "dft", "known_error": "In our tests on 44 magnetic insulators of 3d metals, HSE06 missed the measured gap, mostly an edge of absorption, by 0.7 eV on average, and was usually too wide."}, "notes": ["The least direct gap is taken within one spin.", "HSE06's band edges were sought on its k-mesh, at points where the ground state's bands lie at or near their edges, and where its own levels pointed to a narrower gap. So a place that symmetry doesn't fix is usually taken from those bands, and is only rough.", "Excitations within a partly filled d shell can absorb light far below this gap.", "Coordinates of k are in the reciprocal axes of the conventional cell.", "The remaining notes are on the crystal's structure and ground state.", "r²SCAN binds monovalent Cu in halides too weakly against divalent Cu and the metal, by 0.3 to 0.5 eV for each Cu atom in our tests against measurement. So it makes the real CuCl, CuBr and CuI unstable, and halides with less Cu too stable.", "r²SCAN+rVV10 can choose the wrong magnetic order, or give one to a crystal that really has none."], "caution": "The crystal's structure or ground state is in some doubt; see the notes after the results.", "values": {"band_gap_eV": 2.82, "gap_type": "between opposite spins", "valence_top_at": "zone-boundary point k = (0.5, 0, 0)", "conduction_bottom_at": "near k = (0.02, 0.25, −0.51)", "least_direct_gap_eV": 3.19, "least_direct_gap_at": "zone-boundary point k = (0, 0, 0.5)", "sizes_of_the_largest_moments_within_atomic_spheres_μB": {"Cu": 0.61}}, "structure": {"cell": {"a": 6.03, "b": 7.276, "c": 8.58, "alpha": 100.53, "beta": 95.25, "gamma": 111.99}, "sites": [["N", "2i", 0.1028, 0.154, 0.8364], ["H", "2i", 0.1539, 0.7997, 0.5107], ["H", "2i", 0.2706, 0.4373, 0.5001], ["H", "2i", 0.4089, 0.5124, 0.2644], ["H", "2i", 0.4645, 0.2925, 0.9438], ["Cu", "1a", 0, 0, 0], ["C", "2i", 0.0131, 0.7734, 0.4115], ["C", "2i", 0.0647, 0.8704, 0.2867], ["C", "2i", 0.226, 0.358, 0.5957], ["C", "2i", 0.3341, 0.28, 0.8423], ["C", "2i", 0.4023, 0.3858, 0.7243], ["Br", "2i", 0.0773, 0.7191, 0.8464], ["Br", "2i", 0.3849, 0.0467, 0.2778]], "relaxed_in": "r²SCAN+rVV10", "starting_structure": "a measured one from the Crystallography Open Database"}, "ground_state": {"method": "r²SCAN+rVV10", "program": "dft", "energy_above_hull_meV_per_atom": 298, "band_gap_eV": 1.23, "magnetic_order": "ferromagnetic", "kind_of_order_is_decided_in_this_method": false}, "notes_on_the_results": {"notes": ["The valence top is in the majority spin, and the conduction bottom in the other.", "The remaining notes are on the crystal's structure and ground state.", "The magnetic order is undecided, since the lowest states are too close to rank with confidence."]}, "run_times": {"this_property": ["HSE06 single point with band energies (25 atoms, 24 k-points, bands at 5 k-points, spin-polarised): 25 s on 16 vCPUs (AMD EPYC)."]}}